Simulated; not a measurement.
{"formula": "LaAg2", "space_group": "Imma", "property": "orbital make-up of the electronic states", "method": {"name": "r²SCAN, with Löwdin's projections of the states", "program": "our DFT code", "known_error": "In our tests on 61 crystals, our DFT code and VASP agreed within 0.05 eV on a centre and 1 point on a share nine times in ten, but another choice of orbitals often changes a share by 10 to 60% of itself, and typically moves a centre by 0.1 eV, or by 0.3 for an early metal's d and 0.7 for a metal's p."}, "notes": ["Our DFT code projects the states on free atoms' orbitals, made orthogonal by Löwdin's method, and our own script averages over energy, so counts and shares are approximate.", "A shell's centre is the mean energy of the middle 80% of its filled states, over all its element's atoms, and its marks are the means around their 10% and 90% points. Its count includes its share of the bonds, so a formally empty shell has one too.", "Energies are from the Fermi level, and states are counted down to −12 eV, or −17 for La 5d. A shell may have gaps between its marks, so its centre is a mean and needn't be a level. Weight in a distant band can pull a mark far out, and the centre too.", "Densities of states are of both spins, and are converged to about 5%, except beside narrow peaks and in dips. Those at the Fermi level are averaged over about 0.1 eV, so beside a steep edge they take in its tail.", "The rest of the states lies in shells that aren't named, such as most elements' outer s, or in no orbital, as between the atoms. Most metals' empty p shells aren't projected on, so their neighbours' counts and shares take in part of that weight.", "The d shell of La is wide enough to take in part of the neighbours' states, so its weight in the filled states and at the Fermi level can be too high.", "The f shell of La is empty in the free atom, so its count is mixed in from other states, and its weight in the filled states and at the Fermi level depends much on the projection."], "caution": "The crystal's structure or ground state is in some doubt; see the notes after the results.", "structure": {"cell": {"a": 4.805, "b": 7.385, "c": 8.255}, "sites": [["La", "4e", 0, 0.25, 0.0339], ["Ag", "8h", 0, 0.0414, 0.6653]], "relaxed_in": "r²SCAN", "starting_structure": "a calculated one from the Materials Project"}, "values": {"filled_shells": {"La 5d": {"electrons_per_atom": 2.3, "centre_eV": -2.01, "lower_mark_eV": -5.5, "upper_mark_eV": -0.2}, "La 4f": {"electrons_per_atom": 0.1, "centre_eV": -1.89, "lower_mark_eV": -5.5, "upper_mark_eV": -0.1}, "Ag 4d": {"electrons_per_atom": 9.8, "centre_eV": -5.09, "lower_mark_eV": -5.9, "upper_mark_eV": -4.1}}, "states_at_the_fermi_level_per_eV_per_atom": 0.8, "mean_states_per_eV_per_atom_in_ranges_from_the_fermi_level": {"−1.5 to 0 eV": 0.44, "−0.3 to 0 eV": 0.74, "0 to 0.3 eV": 0.85, "0 to 1.5 eV": 0.98}, "shares_at_the_fermi_level_percent": {"La 5d": 60, "La 4f": 7, "Ag 4d": 4, "the rest": 29}, "states_at_the_fermi_level_per_eV_per_atom_of_its_element": {"La 5d": 1.44, "La 4f": 0.16, "Ag 4d": 0.043}}, "ground_state": {"method": "r²SCAN", "program": "our DFT code", "energy_above_hull_meV_per_atom": 0, "magnetic_order": "none"}, "notes_on_the_results": {"notes": ["Within 1.5 eV of the Fermi level the density of states, per eV and atom and averaged over about 0.1 eV, is highest (1.74) at the upper end of that range. Within 1.5 eV of the Fermi level it is lowest (0.29) at −0.70 eV.", "The remaining notes are on the crystal's structure and ground state.", "Learned potentials relaxed some other structures of this formula and put them higher, and DFT didn't calculate them, so one may still be lower."]}, "run_times": {"this_property": ["Our DFT code, r²SCAN single point with density of states (6 atoms, 9×9×9 k-mesh, 16×16×16 k-mesh for the density of states): 34 s on 16 vCPUs (Intel Xeon)."]}}